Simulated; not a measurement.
{"formula": "GdPtSb", "space_group": "F-43m", "property": "infrared spectrum", "method": {"name": "r²SCAN, from the harmonic vibrations at Γ and the Born charges, with those charges from Berry phases, and with the electronic permittivity in HSE06", "program": "dft", "known_error": "In our tests of r²SCAN on 200 measured infrared and Raman lines of 41 crystals, half of the frequencies were within 1.6% and nine in ten within 7%, soft ones worst, but no intensity was compared with a measurement; none of those tests was on a magnet."}, "notes": ["In our tests HSE06's electronic permittivity was 5% below the measured one in MnO, and 7 to 25% below PBEsol+U's in four oxides.", "By symmetry, the optical modes are 2T2, seen in both Raman and infrared spectra.", "Only a few kinds of bond are examined in naming a mode's motion, so it may also stretch others.", "The magnetic order has less symmetry than the atoms, and the modes are averaged over its domains, so any splitting that it causes is left out.", "The lines are at their harmonic, transverse frequencies. Stability away from Γ wasn't calculated. Intensities are areas, averaged over directions and for a mole of the formula as it's written. A relative one has the largest as 100. Only the main shares of the kinetic energy are given.", "The remaining notes are on the crystal's structure and ground state.", "The ground state's two gaps alone don't show whether spin–orbit coupling has inverted the bands.", "With spin–orbit coupling a gap in r²SCAN is usually too narrow, unless the bands are inverted, so it needn't be nearer the real one than the gap without.", "r²SCAN can choose the wrong magnetic order, or give one to a crystal that really has none."], "caution": "Some of these results are doubtful; see the notes after them.", "values": {"infrared_active_lines": 2, "strongest_line_cm-1": 151, "its_intensity_km_per_mol": 48.3, "total_intensity_km_per_mol": 94.0, "highest_polar_longitudinal_frequency_cm-1": 153, "lines": [{"frequency_cm-1": 116, "symmetry": "T2", "relative_intensity": 95, "raman_active": true, "kinetic_energy": "Pt 54%, Sb 38%", "motion": "stretches Pt–Sb"}, {"frequency_cm-1": 151, "symmetry": "T2", "relative_intensity": 100, "raman_active": true, "kinetic_energy": "Gd 59%, Sb 36%"}]}, "structure": {"cell": {"a": 6.629}, "sites": [["Gd", "4a", 0, 0, 0], ["Pt", "4c", 0.25, 0.25, 0.25], ["Sb", "4b", 0.5, 0.5, 0.5]], "relaxed_in": "r²SCAN", "starting_structure": "a calculated one from the Materials Project"}, "ground_state": {"method": "r²SCAN", "program": "dft", "energy_above_hull_meV_per_atom": 0, "magnetic_order": "antiferromagnetic"}, "notes_on_the_results": {"notes": ["The second strongest line, at 116 cm⁻¹, is 95% as strong as the strongest, so a small error could make them change places.", "The Born charges, as means over directions and each element's atoms, are 1.67 for Gd, −1.67 for Pt and 0.00 for Sb. A flat surface's strongest phonon polariton, at which the permittivity is −1, lies at 153 cm⁻¹.", "Spin–orbit coupling may invert the bands, and these values, which leave it out, could then be far off.", "The remaining notes are on the crystal's structure and ground state.", "Learned potentials relaxed some other structures of this formula and put them higher, and DFT didn't calculate them, so one may still be lower.", "Without spin–orbit coupling, a narrow gap in r²SCAN of a compound of Sb, Te, Hg or Tl can be too wide as well as too narrow."]}, "run_times": {"this_property": ["r²SCAN finite-difference Γ-point phonons with their ground state (6 atoms, 256 k-points, spin-polarised): 74 s on 16 vCPUs (AMD EPYC).", "r²SCAN single point with Berry-phase polarisation (6 atoms, 8×8×8 k-mesh, spin-polarised): 28 s on 4 vCPUs (AMD EPYC).", "r²SCAN single point with Berry-phase polarisation, 6 runs (6 atoms, 8×8×8 k-mesh, spin-polarised): 21 to 28 s each on 16 vCPUs (AMD EPYC), summing to 2.5 min.", "HSE06 single point (6 atoms, 64 k-points, spin-polarised): 21 s on 16 vCPUs (AMD EPYC).", "HSE06 DFPT permittivity and Born charges with their ground state (6 atoms, 64 k-points, 600-point non-uniform k-mesh for the field's response in a reduced basis, 3×3×3 k-mesh for the exact exchange in that response, spin-polarised): 16 min on 32 vCPUs (AMD EPYC).", "Together these used 9.9 vCPU-hours."]}}